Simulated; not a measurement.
{"formula": "GaSiAsSe", "space_group": "P3m1", "property": "Pockels effect", "method": {"name": "r²SCAN perturbation theory for χ⁽²⁾, the Raman tensors and the Born charges, and r²SCAN+rVV10 finite displacements for the vibrations at Γ, in a clamped cell at 0 K and at low optical frequency", "program": "The DFT code for χ⁽²⁾, the Raman tensors and the refractive indices for the vibrations, the Born charges and the clamped permittivity for the crystal's structure, with our own scripts for combining those by Veithen, Gonze and Ghosez's formula", "known_error": "In our tests on three crystals whose gaps in r²SCAN are under 1.5 eV, CdSe's r was 0.9 times the measured one, GaAs's 1.4 times, and CuCl's had the wrong sign."}, "notes": ["r is in Voigt's notation, with x along a and z along c. Symmetry gives the entries that aren't listed, and all change sign in the inverted crystal.", "Each largest value is over all polarisations of the light and directions of the field. The field's sense, which isn't given, is the one that makes r positive, and its parts' signs follow that.", "A field E changes the refractive index n by −n³rE/2."], "caution": "The crystal's structure or ground state is in some doubt; see the notes after the results.", "values": {"largest_r_pm_per_V": 0.53, "largest_n3r_pm_per_V": 12.1, "largest_n3r_over_the_permittivity_along_the_field_pm_per_V": 1.32, "of_the_largest_r": {"light_polarised": "at θ = 51° from z and φ = −30° from x", "field": "at θ = 76° from z and φ = −30° from x", "electrons_part_pm_per_V": 0.28, "ions_part_pm_per_V": 0.25, "clamped_permittivity_along_the_field": 10.7, "vibrations_that_give_most": [{"frequency_cm-1": 216, "part_pm_per_V": 0.59, "kinetic_energy": "53% on Ga and 47% on Se"}, {"frequency_cm-1": 372, "part_pm_per_V": -0.29, "kinetic_energy": "74% on Si and 26% on As"}, {"frequency_cm-1": 69, "part_pm_per_V": -0.12, "kinetic_energy": "44% on As, 21% on Se, 19% on Ga and 15% on Si"}]}, "of_the_largest_n3r": {"light_polarised": "at θ = 61° from z and φ = −30° from x", "field": "at θ = 68° from z and φ = −30° from x", "refractive_index": 2.871, "r_pm_per_V": 0.51, "electrons_part_pm_per_V": 0.3, "ions_part_pm_per_V": 0.21, "vibrations_that_give_most": [{"frequency_cm-1": 216, "part_pm_per_V": 0.53, "kinetic_energy": "53% on Ga and 47% on Se"}, {"frequency_cm-1": 372, "part_pm_per_V": -0.29, "kinetic_energy": "74% on Si and 26% on As"}]}, "of_the_largest_n3r_over_the_permittivity": {"light_polarised": "at θ = 70° from z and φ = −30° from x", "field": "at θ = 32° from z and φ = −30° from x", "refractive_index": 2.942, "r_pm_per_V": 0.41, "electrons_part_pm_per_V": 0.22, "ions_part_pm_per_V": 0.19, "clamped_permittivity_along_the_field": 7.81, "vibrations_that_give_most": [{"frequency_cm-1": 216, "part_pm_per_V": 0.26, "kinetic_energy": "53% on Ga and 47% on Se"}, {"frequency_cm-1": 372, "part_pm_per_V": -0.16, "kinetic_energy": "74% on Si and 26% on As"}]}, "r_pm_per_V": {"r51": -0.46, "r13": -0.27, "r22": -0.11, "r33": 0.09}, "electrons_parts_pm_per_V": {"r51": -0.22, "r13": -0.16, "r22": -0.2, "r33": 0.69}, "ions_parts_pm_per_V": {"r51": -0.24, "r13": -0.12, "r22": 0.08, "r33": -0.59}, "refractive_indices_for_light_polarised": {"across c": 3.011, "along c": 2.521}}, "structure": {"cell": {"a": 3.72, "c": 7.941}, "sites": [["Ga", "1a", 0, 0, 0], ["Si", "1a", 0, 0, 0.2999], ["As", "1b", "1/3", "2/3", 0.4336], ["Se", "1c", "2/3", "1/3", 0.8538]], "relaxed_in": "r²SCAN+rVV10", "starting_structure": "a calculated one from the Alexandria database"}, "ground_state": {"method": "r²SCAN+rVV10", "program": "dft", "energy_above_hull_meV_per_atom": 39, "magnetic_order": "none"}, "notes_on_the_results": {"notes": ["The electrons' response keeps r²SCAN's own gap, which is about 1.6 eV on its k-mesh, though a mesh can miss the band edges. The cell is clamped, as above its acoustic resonances, so the part that a piezoelectric strain adds is left out.", "The structure was relaxed with older ones. The vibrations and the Born charges have the older ones too.", "The remaining notes are on the crystal's structure and ground state.", "At its size, the gap in r²SCAN+rVV10 is typically 20 to 40% too narrow, by our tests, and can be under half the real one."]}, "run_times": {"this_property": ["r²SCAN+rVV10 finite-difference Γ-point phonons with their ground state (4 atoms, 243 k-points): 19 s on 16 vCPUs (AMD EPYC).", "r²SCAN DFPT permittivity and Born charges with their ground state (4 atoms, 243 k-points, 1,125-point k-mesh for the density and further k-points of its own for the field's response): 61 s on 4 vCPUs (AMD EPYC).", "r²SCAN DFPT Raman tensors and χ⁽²⁾ with their ground state (4 atoms, 108 k-points, further k-points of its own for the field's response): 5.6 min on 16 vCPUs (Intel Xeon).", "Together these used 99 vCPU-minutes."]}}